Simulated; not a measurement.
{"formula": "Ta3VFe2", "space_group": "P4/mmm", "property": "Bader charges", "method": {"name": "r²SCAN, with Bader's analysis of the density", "program": "our DFT code", "known_error": "In our tests on over 100 crystals, our DFT code's and VASP's mean charges of an element differed by 0.01 e in the median, and by about 0.3 e at most, in perchlorates, where our DFT code's match a calculation with all the electrons."}, "notes": ["Sites are numbered by element in the order of the structure's list, and are given only where an element's atoms differ by 0.05 e or more.", "A Bader charge is not an oxidation state: in a salt it's usually smaller, and in an alloy it also counts how the atoms share the space.", "Our own script averages the atoms' charges, and gives any maximum of the density on a bond between two like atoms of a non-metal or metalloid to those atoms.", "Electrons between the atoms, as in an electride, count as an atom's unless the density has a maximum there.", "The values leave out spin–orbit coupling.", "The remaining notes are on the crystal's structure and ground state.", "r²SCAN puts the magnetic metals Cr, Fe and Co too low in energy beside many of their compounds, so one that has been made can seem unstable, most of all where that element is among its competing phases.", "r²SCAN can give a metal moments that are too large, or that the real one lacks, and can choose the wrong order."], "values": {"mean_charges_e": {"Ta": 0.45, "V": 0.33, "Fe": -0.83}, "charges_of_unlike_sites_e": {"Ta1": 0.83, "Ta2": 0.25}, "mean_basin_volumes_Å3": {"Ta": 16.1, "V": 12.0, "Fe": 14.2}}, "structure": {"cell": {"a": 3.082, "c": 9.347}, "sites": [["Ta", "1a", 0, 0, 0], ["Ta", "2g", 0, 0, 0.3261], ["V", "1d", 0.5, 0.5, 0.5], ["Fe", "2h", 0.5, 0.5, 0.1586]], "relaxed_in": "r²SCAN", "starting_structure": "a calculated one from the Alexandria database"}, "ground_state": {"method": "r²SCAN", "program": "our DFT code", "energy_above_hull_meV_per_atom": 60, "magnetic_order": "antiferromagnetic"}, "run_times": {"this_property": ["Our DFT code, r²SCAN single point with Bader charges (12 atoms, 512 k-points, spin-polarised): 26 s on 16 vCPUs (AMD EPYC)."]}}